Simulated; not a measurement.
{"formula": "Ti4PdZn3", "space_group": "Pmma", "property": "magnetic ground state among collinear orders", "method": {"name": "r²SCAN", "program": "dft", "known_error": "On metals with no moment on V to Ni or in an f shell in our tests, it told rightly whether a magnet has a net moment or is an antiferromagnet in 4 of 7, gave moments to 7 of 18 that have no magnetic order, and made weak magnets' moments several times too large. Its competing phases and elements may have used any of our builds. Put on one zero, their energies agreed within 0.13 meV per atom in nine of ten, but about one magnetic run in fifty ended in another state."}, "notes": ["The moments are spins alone, and a site's is that within a sphere whose radius is about 0.4 of its atom's shortest bond.", "A label such as Ti1 counts that element's sites, in the structure's order.", "r²SCAN can give a metal moments that are too large, or that the real one lacks, and can choose the wrong order."], "caution": "Some of these results are doubtful; see the notes after them.", "values": {"magnetic_order": "antiferromagnetic", "kind_of_order_is_decided_in_this_method": true, "net_moment_μB_per_formula_unit": 0.0, "site_moments_μB": {"Ti1": [0.79, -0.79], "Ti2": [0.82, -0.82]}, "list_of_orders": [{"order": "the ground state's order (spins opposed in none of the Ti1–Ti2 pairs at 2.80 Å, none of the Ti2–Ti2 pairs at 2.83 Å, none of the Ti1–Ti1 pairs at 2.86 Å and all of the Ti1–Ti2 pairs at 3.88 Å)", "energy_meV_per_magnetic_atom": -4.9}, {"order": "parallel spins", "energy_meV_per_magnetic_atom": 0}, {"order": "spins opposed in none of the Ti1–Ti2 pairs at 2.80 Å, all of the Ti2–Ti2 pairs at 2.83 Å, none of the Ti1–Ti1 pairs at 2.86 Å and all of the Ti1–Ti2 pairs at 3.88 Å", "energy_meV_per_magnetic_atom": 9.4}, {"order": "spins opposed in all of the Ti1–Ti2 pairs at 2.80 Å, none of the Ti2–Ti2 pairs at 2.83 Å, none of the Ti1–Ti1 pairs at 2.86 Å and none of the Ti1–Ti2 pairs at 3.88 Å (0.2 to 0.8 μB on Ti)", "energy_meV_per_magnetic_atom": 45}]}, "structure": {"cell": {"a": 9.048, "b": 5.697, "c": 4.794}, "sites": [["Ti", "4g", 0, 0.2512, 0], ["Ti", "4k", 0.25, 0.2516, 0.3437], ["Pd", "2c", 0, 0, 0.5], ["Zn", "2d", 0, 0.5, 0.5], ["Zn", "2e", 0.25, 0, 0.8353], ["Zn", "2f", 0.25, 0.5, 0.8406]], "relaxed_in": "r²SCAN", "starting_structure": "a calculated one from the Alexandria database"}, "ground_state": {"method": "r²SCAN", "program": "dft", "energy_above_hull_meV_per_atom": 37}, "notes_on_the_results": {"notes": ["By their coarse meshes of k-points, the list's energies can be several meV off.", "Spins are parallel out to 2.87 Å, and opposed in all of the Ti1–Ti2 pairs at 3.88 Å and in none at 3.98 Å. The spins form (001) layers 1.6 Å apart, three up and three down.", "This is the lowest state found from 31 collinear starts. The list's distances and energies, per Ti, are from rougher runs with fewer k-points, on the structure relaxed from parallel spins. With the full k-points, and relaxed only where that promised a gain, this state lies 4.7 meV per Ti below parallel spins. Relaxing this order promised next to no gain, so its structure is the one to which the parallel start relaxed. The list leaves out further states, from +12.4 up."]}}